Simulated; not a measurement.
{"material": "amorphous Ga₀.₈Al₀.₂O₁.₅ on GaAs", "family": "amorphous insulators on silicon, germanium and other cubic channels", "design": {"channel": "GaAs", "host": "Ga", "guest": "Al", "share": 0.2, "nitrogen": 0}, "what": "one periodic stack of amorphous Ga₀.₈Al₀.₂O₁.₅ and GaAs(001), with two interfaces", "formula": "Al12Ga96As40O102", "method": "A stack is periodic, with two abrupt interfaces on GaAs(001), and has no native oxide, interlayer, hydrogen or fixed charge. Both of the channel's faces end in Ga. The insulator has just enough extra anions to take the electrons of the faces' cut bonds. The insulator was melted and quenched between the faces by the learned potential PET-MAD, with every mass set to 25 u, under restraints that keep the channel whole, its back bonds free of anions, the anions apart and the film unpolarised. Then r²SCAN relaxed it for up to about eight steps at one k-point, with the channel's inner planes held, and lined up the two sides by the potentials at their atoms. The insulator's edges are medians over 6 cells of the glass alone, which PET-MAD quenched and r²SCAN relaxed. They are from PBE0 with 1/ε∞ of exact exchange, in one snapshot of PET-MAD's zero-point and 300 K vibrations. The channel's edges are HSE06's at r²SCAN's lattice, with the valence edge raised as spin–orbit coupling raises r²SCAN's. The code is our DFT code, but for the channel's lattice and spin–orbit shift and the glass's ε∞, which are VASP's.", "check_against_measurements": {"summary": "This method failed its check, against internal photoemission from one group on 12 channels and photoemission from seven groups on silicon. Between channels, a change in the insulator's conduction edge over the channel's valence edge was 0.68 eV off (root mean square), where 0.5 was allowed and predicting no change gives 0.70. A change of insulator was 0.69 eV off for electrons, against 0.64, and 0.87 for holes, against 0.92. Without silica, both were about twice as far off as predicting no change. Against internal photoemission, the conduction edges of insulators other than silica lay 0.5 eV too low on silicon, on average, and 0.5 eV too high on germanium. Barriers for holes were 0.7 eV too high on average, and Al₂O₃'s and HfO₂'s on silicon 0.9 to 2.3 eV too high. Nine of the alloy channels weren't compared, SiGe among them. The channel's gap, which the barrier for electrons subtracts, is unchecked, as are the density, the permittivity and the bonds.", "properties": {}}, "caveats": ["The potential feels no long-range field, and it sets where the ions near the interface end up, and so the interface's dipole. Melting eight pairs again in r²SCAN moved their mean barriers by up to 0.7 eV, and the standard errors leave that out.", "A stack has a gap if r²SCAN gives it over 0.3 eV at its one k-point. The others are averaged in, and the mean is unsound if they are the majority.", "By our own rule, a cell is partly crystallised if its cations' strongest Bragg peak is over half a perfect crystal's. Glassy ones have 0.15 to 0.4 of it, and some lie between.", "The hybrid's gaps of these glasses can miss those of real films by about 2 eV either way. Silica's is 9.9 eV against a measured 8.9 (Afanas'ev and Stesmans, 2000)."], "this_stack": {"electron_barrier_ev": 0.392, "hole_barrier_ev": 3.389, "r2scan_gap_at_one_k_point_ev": 1.448}, "mean_of_all_stacks": {"electron_barrier_ev": 0.15, "hole_barrier_ev": 3.63, "percent_with_a_gap": 100.0}, "partly_crystallised": false, "strongest_bragg_peak_of_the_cations": 0.289, "mean_atom_of_the_channel_faces": {"bonds_to_insulator_anions": 2.125, "bonds_to_insulator_cations": 0.25, "bonds_along_the_face": 0.0, "share_with_under_four_bonds": 0.0}, "largest_force_left_ev_angstrom": 0.06, "quench_ps": 15.3, "structure_from_learned_potential": {"lattice_angstrom": [[11.336, 0.0, 0.0], [0.0, 11.336, 0.0], [0.0, 0.0, 32.25]], "sites_fractional": [["Ga", 0.028, 0.0086, 0.4457], ["Ga", 0.2327, 0.2432, 0.4316], ["Ga", 0.9931, 0.4964, 0.4357], ["Ga", 0.2028, 0.7099, 0.4371], ["Ga", 0.4982, 0.0209, 0.4461], ["Ga", 0.7219, 0.235, 0.4417], ["Ga", 0.4439, 0.4807, 0.4369], ["Ga", 0.7938, 0.7882, 0.4487], ["As", 0.1139, 0.3739, 0.3904], ["As", 0.3749, 0.1229, 0.3942], ["As", 0.1225, 0.8741, 0.3959], ["As", 0.3553, 0.623, 0.3924], ["As", 0.6111, 0.3778, 0.3987], ["As", 0.8762, 0.1265, 0.4017], ["As", 0.6253, 0.8776, 0.4057], ["As", 0.8671, 0.6324, 0.3978], ["Ga", 0.9895, 0.2447, 0.3514], ["Ga", 0.2508, 0.9962, 0.3517], ["Ga", 0.9958, 0.7499, 0.352], ["Ga", 0.2433, 0.4938, 0.3485], ["Ga", 0.4984, 0.2498, 0.3514], ["Ga", 0.7498, 0.9988, 0.3562], ["Ga", 0.5022, 0.753, 0.3551], ["Ga", 0.7444, 0.5019, 0.3538], ["As", 0.125, 0.125, 0.3076], ["As", 0.375, 0.375, 0.3076], ["As", 0.125, 0.625, 0.3076], ["As", 0.375, 0.875, 0.3076], ["As", 0.625, 0.125, 0.3076], ["As", 0.875, 0.375, 0.3076], ["As", 0.625, 0.625, 0.3076], ["As", 0.875, 0.875, 0.3076], ["Ga", 0.0, 0.0, 0.2636], ["Ga", 0.25, 0.25, 0.2636], ["Ga", 0.0, 0.5, 0.2636], ["Ga", 0.25, 0.75, 0.2636], ["Ga", 0.5, 0.0, 0.2636], ["Ga", 0.75, 0.25, 0.2636], ["Ga", 0.5, 0.5, 0.2636], ["Ga", 0.75, 0.75, 0.2636], ["As", 0.125, 0.375, 0.2197], ["As", 0.375, 0.125, 0.2197], ["As", 0.125, 0.875, 0.2197], ["As", 0.375, 0.625, 0.2197], ["As", 0.625, 0.375, 0.2197], ["As", 0.875, 0.125, 0.2197], ["As", 0.625, 0.875, 0.2197], ["As", 0.875, 0.625, 0.2197], ["Ga", 0.0, 0.25, 0.1758], ["Ga", 0.25, 0.0, 0.1758], ["Ga", 0.0, 0.75, 0.1758], ["Ga", 0.25, 0.5, 0.1758], ["Ga", 0.5, 0.25, 0.1758], ["Ga", 0.75, 0.0, 0.1758], ["Ga", 0.5, 0.75, 0.1758], ["Ga", 0.75, 0.5, 0.1758], ["As", 0.125, 0.125, 0.1318], ["As", 0.375, 0.375, 0.1318], ["As", 0.125, 0.625, 0.1318], ["As", 0.375, 0.875, 0.1318], ["As", 0.625, 0.125, 0.1318], ["As", 0.875, 0.375, 0.1318], ["As", 0.625, 0.625, 0.1318], ["As", 0.875, 0.875, 0.1318], ["Ga", 0.0067, 0.9978, 0.0884], ["Ga", 0.2547, 0.2462, 0.0844], ["Ga", 0.0097, 0.4887, 0.0879], ["Ga", 0.2622, 0.742, 0.0875], ["Ga", 0.4982, 0.002, 0.0873], ["Ga", 0.7582, 0.2469, 0.087], ["Ga", 0.5089, 0.4954, 0.0852], ["Ga", 0.7532, 0.7442, 0.0887], ["As", 0.1253, 0.3617, 0.0404], ["As", 0.3906, 0.1262, 0.0354], ["As", 0.1415, 0.8772, 0.046], ["As", 0.3939, 0.6252, 0.0407], ["As", 0.6448, 0.3732, 0.0391], ["As", 0.8953, 0.13, 0.045], ["As", 0.6233, 0.8678, 0.0476], ["As", 0.8858, 0.6199, 0.0458], ["Ga", 0.0005, 0.2411, 0.9836], ["Ga", 0.2795, 0.9727, 0.9964], ["Ga", 0.0402, 0.7235, 0.0095], ["Ga", 0.2507, 0.503, 0.0047], ["Ga", 0.5595, 0.2219, 0.9928], ["Ga", 0.755, 0.9983, 0.0139], ["Ga", 0.505, 0.7694, 0.9938], ["Ga", 0.8028, 0.4767, 0.9976], ["Ga", 0.0797, 0.5985, 0.5223], ["O", 0.2882, 0.9078, 0.6404], ["Ga", 0.3494, 0.2325, 0.6583], ["O", 0.0911, 0.6056, 0.4633], ["O", 0.2124, 0.9763, 0.9433], ["O", 0.6217, 0.4828, 0.7996], ["Al", 0.1468, 0.1071, 0.5209], ["O", 0.0059, 0.7504, 0.9543], ["Ga", 0.2048, 0.8579, 0.5263], ["O", 0.3033, 0.6559, 0.6321], ["O", 0.0204, 0.1437, 0.5468], ["Ga", 0.0536, 0.5013, 0.8649], ["Ga", 0.4426, 0.934, 0.8343], ["O", 0.9628, 0.4184, 0.6841], ["O", 0.4494, 0.8874, 0.8903], ["O", 0.4037, 0.5895, 0.8298], ["O", 0.1069, 0.4799, 0.919], ["Ga", 0.7229, 0.327, 0.6066], ["O", 0.5318, 0.5458, 0.9544], ["Ga", 0.4064, 0.5256, 0.6186], ["Ga", 0.9059, 0.7883, 0.6833], ["Al", 0.4501, 0.9142, 0.5351], ["Ga", 0.8722, 0.7037, 0.8595], ["Al", 0.9604, 0.2187, 0.5857], ["Ga", 0.3551, 0.6549, 0.5249], ["Al", 0.3873, 0.7815, 0.6502], ["Ga", 0.2672, 0.3203, 0.7545], ["Ga", 0.3284, 0.4406, 0.8424], ["Ga", 0.8201, 0.5061, 0.6928], ["O", 0.4089, 0.976, 0.4887], ["O", 0.1961, 0.1822, 0.7817], ["O", 0.9365, 0.3956, 0.4734], ["Ga", 0.5555, 0.5462, 0.848], ["O", 0.6214, 0.2219, 0.5726], ["O", 0.4011, 0.1019, 0.8275], ["Ga", 0.6159, 0.2903, 0.8886], ["O", 0.6105, 0.9112, 0.8369], ["O", 0.0748, 0.7562, 0.5379], ["O", 0.7726, 0.5362, 0.9436], ["Ga", 0.9113, 0.8595, 0.9297], ["O", 0.3154, 0.4186, 0.9575], ["O", 0.1454, 0.1436, 0.4653], ["O", 0.3465, 0.802, 0.5537], ["Ga", 0.5515, 0.5015, 0.5286], ["O", 0.709, 0.5063, 0.5369], ["Ga", 0.253, 0.1766, 0.8362], ["O", 0.0151, 0.9427, 0.8957], ["Al", 0.3232, 0.833, 0.7497], ["O", 0.8689, 0.9347, 0.6636], ["Al", 0.0976, 0.0735, 0.9214], ["O", 0.0505, 0.5884, 0.619], ["O", 0.1632, 0.0843, 0.8698], ["O", 0.9362, 0.5392, 0.5438], ["O", 0.6779, 0.9863, 0.6106], ["O", 0.0795, 0.9619, 0.796], ["O", 0.7292, 0.7082, 0.5932], ["O", 0.2332, 0.2607, 0.5369], ["O", 0.9275, 0.5773, 0.7366], ["O", 0.013, 0.6537, 0.8814], ["O", 0.0773, 0.7897, 0.6686], ["O", 0.4233, 0.8868, 0.7827], ["O", 0.7931, 0.1675, 0.7136], ["Ga", 0.8898, 0.6899, 0.7743], ["Ga", 0.3115, 0.8448, 0.9189], ["Ga", 0.6508, 0.6477, 0.6397], ["O", 0.801, 0.4581, 0.6314], ["O", 0.3687, 0.7498, 0.7046], ["Ga", 0.8025, 0.6406, 0.5478], ["Ga", 0.4956, 0.2144, 0.8001], ["O", 0.2447, 0.3153, 0.8696], ["Ga", 0.1161, 0.9332, 0.8499], ["O", 0.6164, 0.198, 0.8396], ["O", 0.3759, 0.3309, 0.8004], ["O", 0.7248, 0.3046, 0.4939], ["Ga", 0.9471, 0.8617, 0.5184], ["O", 0.1906, 0.5377, 0.8381], ["O", 0.8386, 0.3302, 0.7851], ["O", 0.5371, 0.7787, 0.6334], ["O", 0.3311, 0.3767, 0.6221], ["O", 0.087, 0.0535, 0.6843], ["Ga", 0.695, 0.0474, 0.8434], ["O", 0.9548, 0.1285, 0.9419], ["Ga", 0.308, 0.603, 0.7301], ["Ga", 0.8475, 0.1831, 0.7685], ["O", 0.4518, 0.5748, 0.5658], ["Al", 0.3151, 0.027, 0.6019], ["O", 0.2356, 0.5276, 0.531], ["O", 0.8317, 0.596, 0.8179], ["O", 0.1764, 0.5749, 0.6968], ["O", 0.7609, 0.2478, 0.9115], ["O", 0.2716, 0.7509, 0.4856], ["O", 0.3258, 0.3688, 0.4566], ["O", 0.9208, 0.4119, 0.8649], ["Ga", 0.9243, 0.0833, 0.6851], ["Ga", 0.7858, 0.435, 0.8226], ["O", 0.846, 0.3125, 0.5685], ["O", 0.5265, 0.2875, 0.9396], ["O", 0.3801, 0.8565, 0.9744], ["O", 0.7091, 0.0108, 0.8981], ["O", 0.2305, 0.006, 0.5548], ["Ga", 0.9696, 0.4558, 0.6255], ["O", 0.8953, 0.9109, 0.4641], ["Ga", 0.5915, 0.2348, 0.517], ["Ga", 0.8339, 0.3974, 0.9142], ["Ga", 0.6688, 0.2645, 0.7028], ["O", 0.4664, 0.5716, 0.4859], ["O", 0.5604, 0.2654, 0.7492], ["Ga", 0.2678, 0.6853, 0.831], ["O", 0.8123, 0.0541, 0.8038], ["O", 0.4517, 0.1125, 0.6507], ["O", 0.6935, 0.4314, 0.8723], ["Ga", 0.922, 0.94, 0.7821], ["O", 0.9034, 0.3697, 0.9686], ["O", 0.0572, 0.3298, 0.6053], ["Ga", 0.6298, 0.8432, 0.5877], ["O", 0.2493, 0.8406, 0.8495], ["O", 0.2829, 0.2442, 0.7071], ["Ga", 0.8415, 0.9893, 0.6092], ["O", 0.7949, 0.7864, 0.8985], ["O", 0.596, 0.1407, 0.4692], ["O", 0.5496, 0.5256, 0.6447], ["O", 0.8967, 0.1372, 0.6274], ["O", 0.2547, 0.7043, 0.7723], ["Al", 0.4562, 0.4293, 0.9353], ["O", 0.4565, 0.0165, 0.5778], ["O", 0.4652, 0.422, 0.8791], ["O", 0.6753, 0.1128, 0.9807], ["O", 0.6164, 0.6653, 0.8789], ["O", 0.2454, 0.1586, 0.6197], ["O", 0.6128, 0.7697, 0.9501], ["O", 0.8285, 0.7352, 0.5032], ["O", 0.649, 0.243, 0.6475], ["O", 0.8783, 0.9015, 0.5665], ["Ga", 0.211, 0.296, 0.592], ["O", 0.6883, 0.4282, 0.7139], ["Al", 0.1655, 0.9227, 0.6763], ["O", 0.4085, 0.48, 0.7326], ["Ga", 0.5551, 0.4399, 0.7504], ["Al", 0.1106, 0.6437, 0.9306], ["O", 0.889, 0.8232, 0.7398], ["O", 0.2256, 0.9351, 0.7274], ["O", 0.4772, 0.3549, 0.5233], ["Al", 0.1512, 0.654, 0.6504], ["O", 0.917, 0.8031, 0.8163], ["O", 0.145, 0.2151, 0.9496], ["Ga", 0.1343, 0.0614, 0.7493], ["Ga", 0.7909, 0.0995, 0.9367], ["Al", 0.6449, 0.6241, 0.9314], ["O", 0.0867, 0.957, 0.4992], ["O", 0.7861, 0.6668, 0.6764], ["Ga", 0.0611, 0.4844, 0.7236], ["Ga", 0.5681, 0.1099, 0.6119], ["O", 0.1562, 0.4309, 0.763], ["O", 0.9649, 0.0816, 0.7461], ["O", 0.2459, 0.7003, 0.9136], ["Ga", 0.3116, 0.3842, 0.5129], ["O", 0.8307, 0.9474, 0.9668], ["Ga", 0.1993, 0.3475, 0.9245], ["Ga", 0.8427, 0.4017, 0.5185], ["O", 0.5832, 0.8402, 0.5354], ["O", 0.1423, 0.6116, 0.9859], ["Ga", 0.6228, 0.8465, 0.8937]]}, "structure_after_r2scan": {"lattice_angstrom": [[11.336, 0.0, 0.0], [0.0, 11.336, 0.0], [0.0, 0.0, 32.25]], "sites_fractional": [["Ga", 0.0267, 0.0107, 0.447], ["Ga", 0.2339, 0.2442, 0.4327], ["Ga", 0.9985, 0.508, 0.4341], ["Ga", 0.2093, 0.7238, 0.4346], ["Ga", 0.5025, 0.0284, 0.4467], ["Ga", 0.7232, 0.2415, 0.44], ["Ga", 0.4422, 0.4857, 0.437], ["Ga", 0.7904, 0.7871, 0.4492], ["As", 0.1123, 0.3735, 0.3917], ["As", 0.3755, 0.1253, 0.3947], ["As", 0.1207, 0.8818, 0.3951], ["As", 0.3577, 0.6276, 0.3914], ["As", 0.609, 0.3822, 0.3986], ["As", 0.8766, 0.129, 0.4024], ["As", 0.6258, 0.8805, 0.4063], ["As", 0.8623, 0.6335, 0.3974], ["Ga", 0.9899, 0.2445, 0.3512], ["Ga", 0.2516, 0.9987, 0.3514], ["Ga", 0.9963, 0.7508, 0.3522], ["Ga", 0.2437, 0.495, 0.3491], ["Ga", 0.4984, 0.2508, 0.3514], ["Ga", 0.7502, 0.9993, 0.3562], ["Ga", 0.504, 0.7547, 0.3548], ["Ga", 0.7437, 0.5009, 0.3531], ["As", 0.125, 0.125, 0.3076], ["As", 0.375, 0.375, 0.3076], ["As", 0.125, 0.625, 0.3076], ["As", 0.375, 0.875, 0.3076], ["As", 0.625, 0.125, 0.3076], ["As", 0.875, 0.375, 0.3076], ["As", 0.625, 0.625, 0.3076], ["As", 0.875, 0.875, 0.3076], ["Ga", 0.0, 0.0, 0.2636], ["Ga", 0.25, 0.25, 0.2636], ["Ga", 0.0, 0.5, 0.2636], ["Ga", 0.25, 0.75, 0.2636], ["Ga", 0.5, 0.0, 0.2636], ["Ga", 0.75, 0.25, 0.2636], ["Ga", 0.5, 0.5, 0.2636], ["Ga", 0.75, 0.75, 0.2636], ["As", 0.125, 0.375, 0.2197], ["As", 0.375, 0.125, 0.2197], ["As", 0.125, 0.875, 0.2197], ["As", 0.375, 0.625, 0.2197], ["As", 0.625, 0.375, 0.2197], ["As", 0.875, 0.125, 0.2197], ["As", 0.625, 0.875, 0.2197], ["As", 0.875, 0.625, 0.2197], ["Ga", 0.0, 0.25, 0.1758], ["Ga", 0.25, 0.0, 0.1758], ["Ga", 0.0, 0.75, 0.1758], ["Ga", 0.25, 0.5, 0.1758], ["Ga", 0.5, 0.25, 0.1758], ["Ga", 0.75, 0.0, 0.1758], ["Ga", 0.5, 0.75, 0.1758], ["Ga", 0.75, 0.5, 0.1758], ["As", 0.125, 0.125, 0.1318], ["As", 0.375, 0.375, 0.1318], ["As", 0.125, 0.625, 0.1318], ["As", 0.375, 0.875, 0.1318], ["As", 0.625, 0.125, 0.1318], ["As", 0.875, 0.375, 0.1318], ["As", 0.625, 0.625, 0.1318], ["As", 0.875, 0.875, 0.1318], ["Ga", 0.0051, 0.9985, 0.0885], ["Ga", 0.253, 0.2469, 0.0841], ["Ga", 0.0074, 0.4904, 0.0878], ["Ga", 0.2598, 0.7433, 0.0873], ["Ga", 0.4967, 0.0021, 0.0871], ["Ga", 0.7555, 0.2488, 0.087], ["Ga", 0.5072, 0.4959, 0.0855], ["Ga", 0.7521, 0.7447, 0.0884], ["As", 0.1202, 0.3625, 0.04], ["As", 0.3853, 0.123, 0.0348], ["As", 0.1359, 0.8759, 0.0452], ["As", 0.3897, 0.6243, 0.0406], ["As", 0.6393, 0.3733, 0.0389], ["As", 0.8915, 0.1296, 0.0451], ["As", 0.6181, 0.8656, 0.0471], ["As", 0.8831, 0.6196, 0.0446], ["Ga", 0.9909, 0.2406, 0.984], ["Ga", 0.2715, 0.9696, 0.9954], ["Ga", 0.038, 0.7216, 0.0078], ["Ga", 0.2457, 0.5042, 0.004], ["Ga", 0.5523, 0.22, 0.9933], ["Ga", 0.7497, 0.9979, 0.0144], ["Ga", 0.495, 0.7688, 0.9934], ["Ga", 0.796, 0.4763, 0.9974], ["Ga", 0.0637, 0.5903, 0.5157], ["O", 0.2816, 0.9226, 0.6425], ["Ga", 0.3302, 0.2487, 0.6566], ["O", 0.0972, 0.6209, 0.4571], ["O", 0.2027, 0.9761, 0.9422], ["O", 0.6091, 0.4815, 0.8006], ["Al", 0.1445, 0.1137, 0.5226], ["O", 0.9988, 0.7477, 0.9528], ["Ga", 0.1966, 0.8618, 0.5272], ["O", 0.2847, 0.6672, 0.6334], ["O", 0.0224, 0.1622, 0.5489], ["Ga", 0.0412, 0.498, 0.863], ["Ga", 0.4313, 0.9358, 0.8348], ["O", 0.9445, 0.4236, 0.6789], ["O", 0.4408, 0.8855, 0.8906], ["O", 0.3915, 0.5907, 0.8349], ["O", 0.0961, 0.4801, 0.9176], ["Ga", 0.7092, 0.3335, 0.608], ["O", 0.5218, 0.5426, 0.9531], ["Ga", 0.3888, 0.5386, 0.619], ["Ga", 0.9002, 0.7871, 0.6819], ["Al", 0.4412, 0.9152, 0.5346], ["Ga", 0.8567, 0.7002, 0.8591], ["Al", 0.954, 0.2315, 0.5877], ["Ga", 0.3425, 0.6606, 0.5229], ["Al", 0.3723, 0.7914, 0.6521], ["Ga", 0.2482, 0.3149, 0.7544], ["Ga", 0.3164, 0.441, 0.8421], ["Ga", 0.8069, 0.5108, 0.6911], ["O", 0.4114, 0.9887, 0.4891], ["O", 0.1825, 0.1789, 0.7826], ["O", 0.965, 0.4633, 0.4893], ["Ga", 0.545, 0.543, 0.8493], ["O", 0.6138, 0.2325, 0.5715], ["O", 0.3886, 0.1043, 0.8288], ["Ga", 0.6038, 0.2883, 0.8887], ["O", 0.5996, 0.9094, 0.8375], ["O", 0.0681, 0.7498, 0.5334], ["O", 0.7635, 0.536, 0.9437], ["Ga", 0.9012, 0.8574, 0.9297], ["O", 0.3054, 0.4179, 0.9567], ["O", 0.144, 0.1468, 0.4665], ["O", 0.3359, 0.8044, 0.5538], ["Ga", 0.5434, 0.5151, 0.529], ["O", 0.7009, 0.5209, 0.5363], ["Ga", 0.2419, 0.179, 0.837], ["O", 0.004, 0.9431, 0.8961], ["Al", 0.3136, 0.8404, 0.7525], ["O", 0.8644, 0.9365, 0.6626], ["Al", 0.0855, 0.0749, 0.9216], ["O", 0.0069, 0.6235, 0.6345], ["O", 0.1462, 0.0901, 0.8696], ["O", 0.921, 0.5505, 0.5592], ["O", 0.6729, 0.9948, 0.6096], ["O", 0.0607, 0.9561, 0.7972], ["O", 0.7133, 0.7218, 0.5961], ["O", 0.2348, 0.2682, 0.5368], ["O", 0.9133, 0.5755, 0.7358], ["O", 0.0008, 0.6514, 0.8793], ["O", 0.0749, 0.8069, 0.6734], ["O", 0.4204, 0.9007, 0.7815], ["O", 0.7848, 0.1716, 0.7129], ["Ga", 0.8732, 0.6871, 0.7732], ["Ga", 0.2998, 0.8465, 0.9169], ["Ga", 0.6364, 0.6556, 0.6418], ["O", 0.7746, 0.472, 0.6295], ["O", 0.3536, 0.7585, 0.7063], ["Ga", 0.7901, 0.6559, 0.5522], ["Ga", 0.4817, 0.2156, 0.7999], ["O", 0.2331, 0.3168, 0.87], ["Ga", 0.1043, 0.938, 0.8507], ["O", 0.6029, 0.197, 0.8395], ["O", 0.3589, 0.3299, 0.8002], ["O", 0.7384, 0.3186, 0.4919], ["Ga", 0.9431, 0.8589, 0.5178], ["O", 0.1768, 0.5354, 0.8353], ["O", 0.8228, 0.3276, 0.7848], ["O", 0.5217, 0.7885, 0.6357], ["O", 0.312, 0.3908, 0.6219], ["O", 0.0796, 0.0678, 0.6868], ["Ga", 0.6814, 0.0469, 0.8439], ["O", 0.944, 0.1293, 0.9418], ["Ga", 0.2979, 0.6128, 0.7334], ["Ga", 0.8339, 0.1806, 0.7687], ["O", 0.4345, 0.5776, 0.5652], ["Al", 0.3145, 0.044, 0.6042], ["O", 0.2252, 0.5315, 0.527], ["O", 0.8212, 0.5908, 0.8174], ["O", 0.1659, 0.5817, 0.7005], ["O", 0.7488, 0.246, 0.9118], ["O", 0.2724, 0.7668, 0.4839], ["O", 0.3253, 0.3733, 0.4558], ["O", 0.9094, 0.4076, 0.8647], ["Ga", 0.9153, 0.0862, 0.685], ["Ga", 0.7732, 0.432, 0.8227], ["O", 0.834, 0.3181, 0.5702], ["O", 0.5169, 0.2836, 0.9402], ["O", 0.3646, 0.8479, 0.9731], ["O", 0.6976, 0.0101, 0.8985], ["O", 0.2296, 0.0139, 0.5558], ["Ga", 0.9443, 0.4861, 0.6171], ["O", 0.8951, 0.9074, 0.4633], ["Ga", 0.5993, 0.2503, 0.5153], ["Ga", 0.8221, 0.3953, 0.9141], ["Ga", 0.6592, 0.2683, 0.7037], ["O", 0.4594, 0.5814, 0.4853], ["O", 0.5525, 0.2681, 0.7504], ["Ga", 0.2555, 0.6877, 0.8382], ["O", 0.7951, 0.0523, 0.8032], ["O", 0.4273, 0.1283, 0.6406], ["O", 0.6835, 0.4291, 0.8728], ["Ga", 0.9029, 0.9358, 0.7819], ["O", 0.8938, 0.3684, 0.9684], ["O", 0.0436, 0.3563, 0.6026], ["Ga", 0.6089, 0.8536, 0.5897], ["O", 0.2444, 0.8549, 0.8492], ["O", 0.3103, 0.2484, 0.7101], ["Ga", 0.837, 0.9912, 0.6085], ["O", 0.7848, 0.7857, 0.8986], ["O", 0.6028, 0.1512, 0.4688], ["O", 0.53, 0.5378, 0.6455], ["O", 0.8925, 0.1401, 0.6271], ["O", 0.2521, 0.7117, 0.7773], ["Al", 0.4469, 0.4243, 0.9351], ["O", 0.4543, 0.0107, 0.5784], ["O", 0.4567, 0.414, 0.8788], ["O", 0.6695, 0.1127, 0.9819], ["O", 0.6098, 0.6632, 0.8787], ["O", 0.2225, 0.1722, 0.6196], ["O", 0.6026, 0.7684, 0.9499], ["O", 0.827, 0.7305, 0.5037], ["O", 0.6373, 0.2437, 0.6481], ["O", 0.8773, 0.9032, 0.566], ["Ga", 0.1942, 0.3086, 0.5901], ["O", 0.6749, 0.4319, 0.713], ["Al", 0.1605, 0.9385, 0.6786], ["O", 0.4004, 0.4932, 0.7354], ["Ga", 0.5444, 0.4427, 0.7506], ["Al", 0.1003, 0.642, 0.9279], ["O", 0.8787, 0.8205, 0.7386], ["O", 0.2163, 0.9432, 0.7303], ["O", 0.4802, 0.3651, 0.5201], ["Al", 0.1369, 0.6687, 0.656], ["O", 0.8903, 0.8009, 0.8154], ["O", 0.1347, 0.215, 0.9498], ["Ga", 0.1162, 0.0578, 0.7526], ["Ga", 0.7809, 0.0982, 0.9369], ["Al", 0.6355, 0.6229, 0.9314], ["O", 0.0796, 0.9638, 0.5017], ["O", 0.7688, 0.6726, 0.6781], ["Ga", 0.0439, 0.4823, 0.7195], ["Ga", 0.5621, 0.1172, 0.6099], ["O", 0.1256, 0.4117, 0.7593], ["O", 0.9488, 0.0762, 0.747], ["O", 0.2326, 0.6998, 0.9048], ["Ga", 0.3112, 0.3909, 0.5122], ["O", 0.823, 0.946, 0.9669], ["Ga", 0.1875, 0.3477, 0.9248], ["Ga", 0.8382, 0.4199, 0.5235], ["O", 0.5728, 0.8368, 0.5362], ["O", 0.1454, 0.6172, 0.9826], ["Ga", 0.6139, 0.8452, 0.8939]]}, "definitions": "The barrier for holes is the channel's valence edge less the insulator's, and that for electrons is the insulator's conduction edge less the channel's. By our own rule, the glass's valence edge passes over one filled level for every 20 anions, which in oxides usually puts it 0.2 to 0.7 eV under the highest, and with nitrogen can put it further. Its conduction edge passes over up to as many empty levels that are spread over fewer than ten atoms.", "run_times": ["r²SCAN and HSE06 on the channel's crystal in our DFT code (8 atoms): 46 s on 16 vCPUs (Intel Xeon).", "melt, quench and vibrations of the glass with PET-MAD, 6 runs (125 atoms): 2,249 to 2,821 s each on 4 vCPUs (AMD EPYC).", "r²SCAN relaxation of the glass in our DFT code, 6 runs (125 atoms): 115 to 425 s each on 16 vCPUs (AMD EPYC, Intel Xeon).", "levels of the glass in our DFT code, once with HSE06 and twice with dielectric-dependent PBE0, 6 runs (125 atoms): 427 to 849 s each on 16 vCPUs (AMD EPYC, Intel Xeon).", "melt and quench of the insulator on the channel with PET-MAD, 10 runs (250 atoms): 1,284 to 1,690 s each on 16 vCPUs (AMD EPYC).", "r²SCAN relaxation of the stack in our DFT code, 10 runs (250 atoms): 217 to 850 s each on 16 vCPUs (AMD EPYC, Intel Xeon)."]}